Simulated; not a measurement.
{"formula": "RbBSe3", "space_group": "P2_1/c", "property": "point defect", "of": {"defect": "O on Se's site", "site": ["Se", "4e", 0.0353, 0.6921, 0.8633]}, "method": {"name": "r²SCAN+rVV10 supercell at one k-point, searched from several starting structures in PBEsol, corrected for its size, and set against HSE06's band edges", "program": "VASP 6.6.1, with our DFT code for the band edges and the permittivity, and pydefect 0.10.1 for the correction", "known_error": "This sort of defect wasn't checked systematically, but donors' levels deeper than 0.1 eV were 0.4 eV from measured ones on average, and anion vacancies' 0.6 eV, and localised holes were up to 0.8 eV too deep; formation energies were 0.5 eV off for Schottky and Frenkel pairs, nearly all in halides, and a like calculation of neutral oxygen vacancies was 0.8 eV off."}, "notes": ["Charges from +2 to −2 were calculated, in a supercell of 60 atoms whose images lie 10.6 Å apart. There, at one mean-value k-point, away from Γ, VASP relaxed 19 defect structures with PBEsol, and then, with r²SCAN+rVV10, the best at each charge that the defect held. A relaxation stops, often at its first step in the second functional, once it is predicted to gain under 4 meV more in the first or 8 meV in the second, and that gain is counted. One that runs out of steps may have up to 50 meV left. The size correction (after Kumagai and Oba) uses a static permittivity of 6.1 to 9.7 by axis. Of three sites it is on the one that is lowest at a charge of 0, by 1.15 and 1.19 eV in PBEsol. Its other charges were started only there, and on another site its levels may differ.", "O₂ is taken as no richer than at 1000 K and 1 bar, and all else is at 0 K.", "An electron that might trap itself beside it wasn't sought. Only the nearest neighbours are listed, so longer bonds may be left out. HSE06 often makes so wide a gap too narrow, by a few tenths of an eV or, in the widest, by over 2 eV, so levels may lie further from one edge or both than is given, and one just inside the true gap may be missed. The edges' error also passes into the formation energies of charged states, and of those with a shallow or localised carrier.", "The remaining notes are on the crystal's structure and ground state.", "The gap in r²SCAN+rVV10 is typically 20 to 30% too narrow, by our tests."], "caution": "Some of these results are doubtful; see the notes after them.", "values": {"host_band_gap_eV": 2.5, "stable_charges": [1, 0], "further_charges_may_be_stable": true, "transition_levels": [{"charges": "+1/0", "above_valence_band_eV": 0.12, "below_conduction_band_eV": 2.38, "kind": "hole localised at the defect"}], "formation_energy_with_fermi_level_at_valence_band_top_eV": {"+1": 0.78, "0": 0.9}, "formation_energy_with_fermi_level_in_mid_gap_eV": 0.9, "growth_for_these_energies": {"favours_the_defect": "most", "chemical_potentials_from_elements_at_0_K_eV": {"O": -3.86, "Se": -0.13}, "in_equilibrium_with": ["solid Rb₂B₂Se₇ from the Materials Project", "solid Rb₂Se₃ from the Materials Project", "solid RbB₅O₈ from the Materials Project"]}, "unpaired_electrons": {"+1": 1, "0": 0}}, "structure": {"cell": {"a": 7.211, "b": 12.312, "c": 6.169, "beta": 105.11}, "sites": [["Rb", "4e", 0.2437, 0.0764, 0.2948], ["B", "4e", 0.1982, 0.7294, 0.1789], ["Se", "4e", 0.0353, 0.6921, 0.8633], ["Se", "4e", 0.2969, 0.5872, 0.3384], ["Se", "4e", 0.4427, 0.6805, 0.6767]], "relaxed_in": "r²SCAN+rVV10", "starting_structure": "a measured one from the Crystallography Open Database"}, "ground_state": {"method": "r²SCAN+rVV10", "program": "our DFT code", "energy_above_hull_meV_per_atom": 0, "magnetic_order": "none"}, "notes_on_the_results": {"notes": ["Aligned by the mean electrostatic potential, HSE06's valence-band top lies 0.33 eV below r²SCAN+rVV10's, and its conduction-band bottom 0.34 eV above r²SCAN+rVV10's, whose gap is 1.82 eV with the supercell's settings. Unless it is said below, a deep level stays put while those edges move, so its depth changes by that edge's shift.", "At the level (+1/0) the hole is localised on a bonded pair of Se that were 2.39 Å apart. Its energy is taken from the orbital that it empties, in the distorted cell with that orbital filled, since r²SCAN would spread it out, and moves with the valence-band top from r²SCAN to HSE06.", "At a charge of 0, it has 2 B at 1.42 to 1.45 Å, where Se had 2 B at 2.05 to 2.07 Å, and lies 0.7 Å off the site. At a charge of −1, with one unpaired electron and 86% of the atoms' spin on two Se, it has 2 B at 1.43 Å, where Se had 2 B at 2.05 to 2.07 Å, and lies 0.7 Å off the site, and one Se atom has moved 0.8 Å towards the defect's site. At a charge of −2, it has 2 B at 1.42 Å, where Se had 2 B at 2.05 to 2.07 Å, and lies 0.9 Å off the site, and one Se atom has moved 1.4 Å towards the defect's site. At a charge of +1 the defect has the localised hole. It is shared by two Se that were already bonded, and hold 36% and 29% of its orbital. Their bond shortens from 2.39 to 2.31 Å. The first Se's bond to B, of 2.12 Å, lengthens by 0.02 Å, and its 3 bonds to Rb, of 3.57 to 3.76 Å, change by between −0.01 and +0.25 Å.", "The following capture's numbers are only for information, and aren't settled, since the energy of one of its two charges isn't. At a charge of −1 the defect can capture a hole from the valence-band top, which frees 1.72 eV. The atoms then move, by 7.1 amu^½ Å in mass-weighted distance, and give 1.18 eV to phonons, so the emission peaks at 0.53 eV. Of that relaxation, 0.12 eV is the correction for the cell's size, mostly for the ions' polarisation beyond it. The motion and its forces are only those within the cell. By the forces that set off that motion, the phonons' mean energy is 19 meV, and so the Huang–Rhys factor is 62. That makes the band 0.36 eV wide at half its height in the cold, and 0.60 eV at 300 K. The two states' parabolas cross 0.06 eV up, which is the classical barrier to capture without light. Any error in HSE06's gap passes into these energies.", "At a charge of −1, but for the move of the conduction-band bottom to HSE06's, electrons are bound hardly more deeply than in the perfect crystal, if at all, and may lie on the host. So that charge isn't counted. Whether a charge more negative than 0 is stable isn't known, since that turns on an energy that this method can't give.", "These numbers aren't settled, and are only for information. With the Fermi level at the valence-band top, the formation energy came out at 2.62 eV at a charge of −1 and 4.46 eV at −2. Counted from the valence-band top, the runs put the level (0/−1) at 1.72 eV and the level (−1/−2) at 1.85 eV."]}, "run_times": {"this_property": ["Our DFT code, r²SCAN single point (20 atoms, 18 k-points): 28 s on 4 vCPUs (AMD EPYC).", "Our DFT code, r²SCAN single point (20 atoms, 90 k-points): 13 s on 16 vCPUs (AMD EPYC).", "Our DFT code, r²SCAN single point with band energies, 3 runs (20 atoms, 18 k-points): from 12 s (bands at 24 k-points) to 17 s (bands at 60 k-points) on 16 vCPUs (AMD EPYC), summing to 42 s.", "Our DFT code, r²SCAN single point with band energies (20 atoms, 18 k-points, bands at 12 k-points): 42 s on 4 vCPUs (AMD EPYC).", "Our DFT code, HSE06 single point with band energies (20 atoms, 18 k-points, bands at 4 k-points): 1.8 min on 32 vCPUs (AMD EPYC).", "Our DFT code, r²SCAN single point with band energies (20 atoms, 40 k-points, bands at 4 k-points): 18 s on 4 vCPUs (AMD EPYC).", "Our DFT code, r²SCAN DFPT Γ-point phonons, permittivity and Born charges with their ground state (20 atoms, 40 k-points, further k-points of its own for the field's response): 3.2 min on 16 vCPUs (Intel Xeon).", "pydefect, finite-size charge corrections, 34 runs: 2 to 9 s each on 4 vCPUs (AMD EPYC), summing to 2.4 min.", "Its runs, timed or not, include those on the perfect crystal, and any on an element, but not those behind its hull of competing phases."]}}